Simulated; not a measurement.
{"material": "amorphous SiO₂/largely crystalline HfO₂ with an oxide layer of 75% Sn and 25% Nb", "family": "dipole layers between amorphous silica and largely crystalline hafnia", "design": {"dopant": "Sn", "codopant": "Nb", "share": 25}, "added_cations_1e14_per_cm2": {"Nb": 1.81, "Sn": 5.44}, "method": "Learned potentials made this structure. NEP89 quenched the two films, and PET-MAD relaxed them, and then, with every mass set to 25 u, melted the middle of the stack at 5000 K, held it at 3200 K for 4.5 ps, cooled it to 1400 K in 9 ps and then to 100 K, and relaxed it. r²SCAN at 500 eV (PAW, Γ point, dipole correction) then relaxed it for up to 12 steps, towards 0.12 eV/Å. Atoms tagged 0 stayed where the potentials put them, and those tagged 2 moved as one body. The undoped stacks' and crystalline oxides' values were calculated beforehand in the DFT code, with the same PAW files. A threshold shift is the vacuum step of a blank, which is the same stack with a layer of HfO₂, less this stack's.", "check_against_measurements": "This method missed its check: for six elements, differences between mean shifts were 0.32 V off, where 0.25 was allowed and predicting no change gives 0.44. That supports a large change's direction, and not its size. The other quantities are unchecked. No measured shift was compared for Nb. No measured shift was compared for Sn.", "limits": "There is no silicon channel, gate metal or fixed charge, and the layer was put at the interface by hand. The potentials have no explicit long-range electrostatics. PET-MAD's energies favour large dipoles more than r²SCAN's do, so it probably exaggerates differences between layers. The slab's free faces can set its gap. The melt's height is fixed by an assumed volume for each oxide, which the added thickness mostly repeats.", "note": "This is one small glass. Its step scatters from glass to glass by 0.6 to 1.2 V, depending on the layer, so only the mean of many is a prediction. A state's shares are as the DFT code divides it among the atoms, and another division would give other shares.", "zero_of_the_shifts": "The blank only adds HfO₂ to HfO₂, which should shift nothing, yet its vacuum step lies 0.26 ± 0.05 V from that of the stack with no layer, for an unknown cause. So the zero of these shifts is unsure by about that much, and those from the blank were mostly more negative than the measured ones. This layer's mean shift is negative from the blank and positive from the stack with no layer, so the calculation doesn't show which way it moves a threshold.", "threshold_shift_of_all_cells_V": {"mean": -0.129, "standard_error": 0.076, "cells": 112, "mean_from_the_stack_with_no_layer": 0.129}, "r2SCAN": {"vacuum_step_hafnia_less_silica_eV": 0.479, "slab_gap_eV": 1.109, "highest_filled_state_shares": {"Si": 0.0, "O": 0.95, "Hf": 0.04, "Sn": 0.0, "Nb": 0.0}, "lowest_empty_state_shares": {"Si": 0.02, "O": 0.54, "Hf": 0.0, "Sn": 0.36, "Nb": 0.07}, "threshold_shift_V": -2.08, "largest_force_left_eV_per_angstrom": 0.501, "dopants": {"Nb": {"effective_coordination_number": 3.39, "oxygen_bond_angstrom": 1.844, "share_of_its_oxygens_on_Si": 0.38, "share_of_its_oxygens_on_Hf": 0.25}, "Sn": {"effective_coordination_number": 4.52, "oxygen_bond_angstrom": 2.006, "share_of_its_oxygens_on_Si": 0.24, "share_of_its_oxygens_on_Hf": 0.56}}, "Si_O_Si_bridges": 43, "oxygens_on_one_Si": 10, "O_O_bonds": 0}, "structure_from_the_learned_potentials": {"cell_angstrom": [10.5, 10.5, 29.0], "elements": "Si Si Si Si O Si O O O O O O O O Si O Si O O O O Si Si O Si O Si Si O Si O Si O O Si O O Si Si O Si O O O Si O Si O O O O O O O O Si O O O Si O O O O O O Si O O O Si O O O O Hf Hf Hf O O Hf O Hf O Hf O O Hf O O Hf Hf O O Hf Hf O O Hf Hf O O O O Hf O O Hf O Hf O O Hf O O O O O O O Hf O O O O Hf Hf O O O O O Hf Hf O O O O O O O O Hf Hf O O Sn O O Sn O O O Sn O O O Nb O O Sn O Sn Sn O O O O Nb", "tags": "1011010101001010100110011001000000101001000111001101111100101101010111101222222221111221111221211111112211122121212122121112112122111222121222221111111111111111111111111", "positions_angstrom": [[6.958, 10.042, 10.269], [0.029, 0.477, 6.016], [3.841, 4.039, 14.041], [2.193, 2.117, 9.829], [0.359, 4.674, 5.377], [10.177, 3.597, 10.476], [9.82, 3.483, 7.399], [5.348, 3.812, 14.443], [0.684, 6.24, 7.587], [5.422, 10.244, 9.624], [0.181, 1.954, 5.365], [3.672, 9.9, 7.668], [0.599, 6.43, 12.999], [10.15, 7.222, 5.388], [4.619, 3.798, 9.355], [7.643, 7.976, 5.466], [10.381, 6.056, 8.946], [6.54, 6.491, 7.264], [8.519, 3.264, 5.096], [5.639, 8.668, 14.24], [0.298, 7.361, 9.818], [5.299, 6.483, 8.276], [2.772, 0.63, 7.067], [3.336, 3.079, 12.811], [6.253, 2.137, 11.593], [7.267, 3.893, 7.318], [9.726, 9.904, 8.537], [3.475, 1.497, 12.473], [4.418, 3.445, 7.767], [9.18, 8.419, 5.892], [9.658, 9.838, 5.217], [4.358, 3.107, 6.197], [4.987, 6.878, 5.185], [2.139, 1.494, 8.295], [10.366, 4.955, 13.283], [1.559, 10.446, 6.225], [6.926, 8.769, 11.238], [0.732, 6.16, 5.957], [6.57, 6.749, 5.676], [5.203, 7.935, 8.901], [3.713, 6.039, 5.848], [9.44, 8.628, 7.512], [3.912, 6.239, 7.452], [5.64, 2.986, 10.334], [4.269, 9.238, 9.033], [4.282, 7.621, 12.156], [8.556, 4.02, 8.273], [9.779, 0.637, 7.461], [7.232, 2.804, 12.726], [9.03, 5.154, 14.121], [2.232, 6.563, 5.455], [0.664, 2.338, 10.306], [5.254, 5.307, 9.395], [6.449, 5.735, 12.929], [8.74, 3.284, 9.709], [1.33, 8.595, 10.185], [7.074, 5.351, 5.025], [8.817, 5.601, 8.596], [9.9, 4.125, 11.944], [9.993, 3.36, 5.788], [0.479, 4.797, 9.734], [2.886, 8.704, 9.745], [3.708, 4.437, 5.5], [0.521, 9.834, 9.487], [3.584, 1.677, 6.108], [5.08, 1.281, 12.334], [7.146, 3.866, 5.694], [3.101, 3.484, 9.858], [1.402, 8.516, 11.81], [8.28, 9.95, 9.307], [1.457, 3.462, 15.409], [5.812, 2.971, 5.463], [0.556, 0.282, 20.308], [0.646, 6.67, 23.922], [7.65, 6.669, 23.915], [4.149, 0.051, 22.444], [5.898, 2.715, 23.545], [7.649, 0.053, 22.446], [5.899, 4.186, 22.152], [9.401, 6.714, 21.959], [9.398, 2.715, 23.551], [5.804, 5.556, 18.265], [4.033, 9.606, 18.668], [4.161, 2.82, 20.216], [0.65, 9.462, 18.692], [5.9, 6.713, 21.959], [9.399, 4.186, 22.161], [2.19, 10.156, 15.266], [9.305, 5.363, 18.404], [4.175, 5.562, 20.343], [7.669, 9.554, 18.551], [7.649, 5.3, 22.442], [7.645, 3.863, 23.972], [0.664, 5.547, 20.253], [0.649, 5.302, 22.447], [7.457, 4.308, 18.107], [2.464, 3.088, 18.328], [8.925, 1.637, 14.959], [0.696, 4.291, 18.494], [2.397, 1.762, 19.884], [7.706, 2.836, 19.637], [9.323, 0.343, 18.293], [2.395, 1.466, 21.962], [2.398, 9.439, 22.161], [9.403, 1.731, 19.822], [0.446, 9.252, 14.423], [2.392, 0.338, 18.517], [0.647, 0.053, 22.448], [5.9, 1.463, 21.962], [5.884, 6.88, 19.798], [2.395, 6.717, 21.964], [0.922, 3.937, 13.954], [4.149, 5.301, 22.443], [9.767, 2.732, 17.932], [4.15, 6.668, 23.917], [7.528, 8.067, 19.943], [9.398, 9.437, 22.156], [4.15, 3.86, 23.97], [4.144, 0.312, 20.353], [5.9, 9.435, 22.155], [5.897, 1.729, 19.795], [7.701, 0.33, 20.296], [7.567, 5.579, 20.306], [0.648, 1.42, 23.922], [0.608, 2.854, 20.068], [9.341, 6.846, 19.798], [2.398, 2.715, 23.548], [3.06, 3.664, 15.407], [7.647, 9.111, 23.972], [0.646, 9.113, 23.973], [2.344, 8.352, 18.312], [2.512, 5.569, 18.362], [2.392, 6.944, 19.827], [2.397, 7.965, 23.549], [4.149, 9.11, 23.971], [0.649, 3.863, 23.975], [5.848, 0.246, 18.45], [7.649, 1.42, 23.921], [4.191, 8.081, 20.031], [4.148, 1.418, 23.916], [2.399, 4.187, 22.158], [9.398, 1.466, 21.965], [5.899, 7.963, 23.545], [9.398, 7.964, 23.545], [9.412, 8.322, 18.346], [1.252, 1.829, 15.611], [6.435, 7.647, 12.776], [0.631, 8.004, 20.146], [2.855, 0.569, 13.629], [4.106, 4.264, 18.693], [7.555, 9.793, 16.475], [5.668, 3.058, 18.203], [3.937, 9.902, 16.414], [7.921, 0.565, 13.6], [8.409, 7.936, 13.452], [5.766, 8.295, 17.944], [7.222, 0.973, 11.0], [10.087, 8.572, 13.008], [3.346, 5.548, 13.609], [7.492, 4.174, 16.187], [7.222, 4.367, 14.2], [2.765, 8.277, 14.481], [5.772, 9.148, 16.083], [9.995, 1.281, 16.533], [0.695, 10.127, 16.691], [2.841, 1.162, 10.982], [9.514, 10.162, 12.329], [0.736, 4.353, 16.498], [2.746, 7.225, 13.025]]}, "structure_after_r2SCAN": {"cell_angstrom": [10.5, 10.5, 29.0], "elements": "Si Si Si Si O Si O O O O O O O O Si O Si O O O O Si Si O Si O Si Si O Si O Si O O Si O O Si Si O Si O O O Si O Si O O O O O O O O Si O O O Si O O O O O O Si O O O Si O O O O Hf Hf Hf O O Hf O Hf O Hf O O Hf O O Hf Hf O O Hf Hf O O Hf Hf O O O O Hf O O Hf O Hf O O Hf O O O O O O O Hf O O O O Hf Hf O O O O O Hf Hf O O O O O O O O Hf Hf O O Sn O O Sn O O O Sn O O O Nb O O Sn O Sn Sn O O O O Nb", "tags": "1011010101001010100110011001000000101001000111001101111100101101010111101222222221111221111221211111112211122121212122121112112122111222121222221111111111111111111111111", "positions_angstrom": [[6.934, 9.954, 10.264], [0.029, 0.477, 6.016], [3.538, 4.061, 13.87], [2.147, 2.115, 9.813], [0.359, 4.674, 5.377], [10.135, 3.615, 10.456], [9.82, 3.483, 7.399], [5.094, 3.798, 14.034], [0.684, 6.24, 7.587], [5.418, 10.238, 9.637], [0.181, 1.954, 5.365], [3.672, 9.9, 7.668], [0.234, 6.491, 12.946], [10.15, 7.222, 5.388], [4.568, 3.797, 9.34], [7.643, 7.976, 5.466], [10.372, 6.074, 8.941], [6.54, 6.491, 7.264], [8.519, 3.264, 5.096], [5.792, 9.486, 14.098], [0.284, 7.386, 9.805], [5.299, 6.483, 8.276], [2.772, 0.63, 7.067], [2.997, 3.039, 12.705], [6.001, 2.073, 11.608], [7.267, 3.893, 7.318], [9.726, 9.904, 8.537], [3.212, 1.456, 12.465], [4.418, 3.445, 7.767], [9.18, 8.419, 5.892], [9.658, 9.838, 5.217], [4.358, 3.107, 6.197], [4.987, 6.878, 5.185], [2.139, 1.494, 8.295], [10.096, 4.968, 13.252], [1.559, 10.446, 6.225], [6.931, 8.654, 11.177], [0.732, 6.16, 5.957], [6.57, 6.749, 5.676], [5.186, 7.937, 8.902], [3.713, 6.039, 5.848], [9.44, 8.628, 7.512], [3.912, 6.239, 7.452], [5.559, 2.903, 10.3], [4.247, 9.236, 9.038], [4.205, 7.897, 12.292], [8.556, 4.02, 8.273], [9.779, 0.637, 7.461], [7.107, 2.766, 12.63], [8.725, 5.121, 14.022], [2.232, 6.563, 5.455], [0.619, 2.357, 10.299], [5.241, 5.291, 9.396], [6.104, 6.105, 13.311], [8.711, 3.253, 9.686], [1.314, 8.612, 10.195], [7.074, 5.351, 5.025], [8.817, 5.601, 8.596], [9.704, 4.066, 11.914], [9.993, 3.36, 5.788], [0.449, 4.833, 9.779], [2.87, 8.704, 9.758], [3.708, 4.437, 5.5], [0.508, 9.85, 9.498], [3.584, 1.677, 6.108], [4.842, 1.278, 12.368], [7.146, 3.866, 5.694], [3.052, 3.487, 9.845], [1.33, 8.54, 11.817], [8.279, 10.016, 9.341], [1.196, 3.516, 15.366], [5.812, 2.971, 5.463], [0.204, 0.457, 20.192], [0.221, 6.818, 23.805], [7.225, 6.817, 23.798], [3.724, 0.198, 22.328], [5.474, 2.863, 23.428], [7.224, 0.2, 22.329], [5.474, 4.334, 22.036], [8.976, 6.862, 21.843], [8.973, 2.863, 23.435], [5.353, 5.768, 18.174], [3.638, 9.786, 18.516], [3.726, 2.974, 20.115], [0.259, 9.609, 18.602], [5.475, 6.861, 21.842], [8.974, 4.334, 22.044], [1.858, 10.308, 15.34], [8.934, 5.521, 18.288], [3.737, 5.736, 20.227], [7.313, 9.728, 18.526], [7.224, 5.448, 22.325], [7.22, 4.011, 23.856], [0.254, 5.723, 20.113], [0.224, 5.45, 22.331], [7.038, 4.534, 18.22], [2.067, 3.223, 18.194], [8.627, 1.855, 14.751], [0.294, 4.455, 18.372], [1.977, 1.89, 19.757], [7.315, 2.988, 19.579], [9.019, 0.482, 18.28], [1.97, 1.614, 21.846], [1.973, 9.586, 22.044], [9.023, 1.897, 19.764], [0.311, 9.065, 14.361], [1.973, 0.497, 18.293], [0.222, 0.201, 22.331], [5.476, 1.611, 21.845], [5.472, 7.054, 19.729], [1.97, 6.865, 21.847], [0.693, 3.989, 13.878], [3.724, 5.449, 22.327], [9.356, 2.866, 17.751], [3.726, 6.815, 23.801], [7.111, 8.219, 19.856], [8.973, 9.585, 22.039], [3.725, 4.008, 23.854], [3.711, 0.463, 20.186], [5.475, 9.583, 22.038], [5.468, 1.892, 19.707], [7.273, 0.486, 20.169], [7.146, 5.698, 20.117], [0.223, 1.568, 23.806], [0.195, 3.033, 19.923], [8.964, 7.004, 19.69], [1.974, 2.862, 23.431], [2.819, 3.688, 15.271], [7.222, 9.259, 23.856], [0.221, 9.26, 23.856], [1.955, 8.516, 18.135], [2.081, 5.721, 18.248], [1.989, 7.103, 19.707], [1.972, 8.113, 23.432], [3.724, 9.258, 23.855], [0.224, 4.011, 23.858], [5.438, 0.464, 18.281], [7.224, 1.568, 23.805], [3.817, 8.251, 19.82], [3.723, 1.566, 23.8], [1.974, 4.335, 22.042], [8.973, 1.614, 21.849], [5.474, 8.111, 23.428], [8.973, 8.112, 23.429], [8.998, 8.48, 18.25], [0.888, 1.889, 15.535], [6.232, 7.986, 12.932], [0.243, 8.184, 20.023], [2.517, 0.543, 13.577], [3.678, 4.43, 18.615], [7.397, 10.348, 16.45], [5.282, 3.265, 18.166], [3.646, 10.23, 16.266], [8.4, 1.221, 12.978], [8.266, 8.01, 13.504], [5.516, 8.577, 17.657], [7.082, 0.835, 11.209], [9.936, 8.428, 12.997], [3.087, 5.583, 13.425], [7.066, 4.395, 16.231], [6.864, 4.603, 14.354], [2.657, 8.286, 14.602], [5.595, 9.782, 16.025], [9.53, 1.353, 16.481], [0.191, 10.203, 16.497], [2.734, 1.091, 10.926], [9.444, 10.258, 12.253], [0.454, 4.481, 16.356], [2.65, 7.389, 13.077]]}, "run_times": ["melt and quench of 2 cells with the learned potential PET-MAD, 64 runs (169 atoms): 3,264 to 5,570 s each on 4 vCPUs (AMD EPYC, Intel Xeon).", "r²SCAN relaxation, 126 runs (169 atoms): 157 to 1,310 s each on 16 vCPUs (AMD EPYC, Intel Xeon).", "HSE06 single point, 3 runs (169 atoms): 434 to 859 s each on 16 vCPUs (AMD EPYC, Intel Xeon)."]}